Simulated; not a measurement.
{"formula": "BaMg2Sb2", "space_group": "I4/mmm", "property": "refractive index and optical absorption", "method": {"name": "r²SCAN+rVV10 by independent particles, moved to HSE06's gap, without excitons, local fields, phonons or spin–orbit coupling", "program": "dft", "known_error": "In our tests on 54 crystals with direct gaps over 1.2 eV, it missed the refractive index measured below the gap by 3% on average, while Abbe numbers were about a quarter too high, and absorption near the edge was often only half the measured."}, "notes": ["If p, d or f levels of Sb form a band edge, spin–orbit coupling mixes them, which can brighten a weak or forbidden transition, though not one that parity forbids, and can shrink the spread between polarisations.", "The remaining notes are on the crystal's structure and ground state.", "Without spin–orbit coupling, a narrow gap in r²SCAN+rVV10 of a compound of Sb, Te, Hg or Tl can be too wide as well as too narrow."], "caution": "Some of these results are doubtful; see the notes after them.", "values": {"refractive_index_at_long_wavelengths": 3.22, "electronic_permittivity": 10.4, "refractive_index_at_589_nm": 4.1, "refractive_index_at_589_nm_by_polarisation": {"across c": 3.6, "along c": 4.95}, "birefringence_at_long_wavelengths": 0.289, "birefringence_at_589_nm": 1.353, "abbe_number": null, "onset_of_direct_absorption_at_1_per_μm_eV": 1.55, "onset_above_band_gap_eV": 0.68, "onset_of_direct_absorption_at_10_per_μm_eV": 2.23, "direct_absorption_at_589_nm_per_μm": 5.0, "efficiency_of_an_ideal_solar_cell_0.5_μm_thick_by_direct_absorption_percent": 15.0}, "structure": {"cell": {"a": 4.55, "c": 14.722}, "sites": [["Ba", "2a", 0, 0, 0], ["Mg", "4d", 0, 0.5, 0.25], ["Sb", "4e", 0, 0, 0.3685]], "relaxed_in": "r²SCAN+rVV10", "starting_structure": "a calculated one from the Open Quantum Materials Database"}, "ground_state": {"method": "r²SCAN+rVV10", "program": "dft", "energy_above_hull_meV_per_atom": 37, "magnetic_order": "none"}, "notes_on_the_results": {"notes": ["Every transition is moved up by 0.26 eV, which makes the least direct gap 1.20 eV, as in HSE06. The band gap in HSE06 is 0.87 eV, and without phonons nothing is absorbed between the two.", "The transition across r²SCAN+rVV10's least direct gap, at Γ, is forbidden or nearly so: its Kane energy 2|p|²/m is under 0.01 eV. The first transition at that point whose mean Kane energy is 1 eV or more lies 0.43 eV higher.", "Direct absorption that is under 1 per μm, but can still matter in a thick piece, begins at the least direct gap of 1.20 eV.", "Some polarisation reaches 1 per μm at 1.54 eV, and at 1.73 eV all of them do, a spread of 0.19 eV. By axis, it is first reached at 1.54 eV across c and 1.73 eV along c.", "Up to 8 eV, the mean ε₂, smoothed by 0.1 eV, has a peak of 19 at 3.9 eV.", "Light of 589 nm lies above the direct gap, so the index there is the real part of a complex one, which we haven't tested and which can change fast with the wavelength. The mean index rises by 0.2703 from 656 to 486 nm, for an Abbe number of 11.5, which doesn't count, since the crystal absorbs at or near those wavelengths.", "Sunlight (AM1.5G) offers 52.1 mA/cm² above the band gap of 0.87 eV, of which a film 500 nm thick on a mirror, with no reflection at its front, absorbs 28.4 by direct transitions. With only the radiative loss of a perfect absorber with that gap, a film's efficiency would be 15.0%. With so indirect a gap a real film also absorbs with a phonon's help, as silicon does, and could be far more efficient.", "Spin–orbit coupling, which is left out, narrows the least direct gap by 0.12 eV, and may move the onsets by as much.", "The onsets share the error of HSE06's gap. In our tests on 27 semiconductors to which it gave under 1 eV, HSE06 missed the measured gap by 0.2 eV on average.", "The remaining notes are on the crystal's structure and ground state.", "The crystal lies 37 meV per atom above another structure of this formula, a measured one (COD 7221202) in space group P-3m1."]}, "run_times": {"this_property": ["HSE06 single point with band energies (5 atoms, 147 k-points, bands at 5 k-points): 14 s on 16 vCPUs (AMD EPYC).", "r²SCAN+rVV10 single point with independent-particle optics (5 atoms, 243 k-points, 63 bands, k·p interpolation between the k-points): 35 s on 4 vCPUs (AMD EPYC).", "r²SCAN+rVV10 single point with independent-particle optics (5 atoms, 243 k-points, 1 k-point for the optics, 14 empty bands): 13 s on 4 vCPUs (AMD EPYC).", "Together these used 6.9 vCPU-minutes."]}}